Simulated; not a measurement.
{"formula": "CaTaO2N", "space_group": "Pmc2_1", "property": "the gap and the moments in HISS, a hybrid with two range separations", "method": {"name": "a middle-range hybrid, starting from the crystal as relaxed in r²SCAN", "program": "dft", "run_in": "HISS", "in_general": "HISS has exact exchange only at middle range (Lucero et al., 2012). Spin–orbit coupling and zero-point motion are left out. Allowing for those, in our tests it usually beat HSE06 in main-group semiconductors above 1.5 eV (tetrahedral ones mostly within 0.3), copper and silver halides, and wide-gap ionic crystals, though there it stays too narrow. Narrower gaps were too wide, and transition-metal oxides' by up to 3 eV. The DFT code gives the levels and the moments, and our own scripts find the band edges among them.", "caveats": ["The authors of HISS fitted its three parameters partly to the band gaps of a small set of solids, and this crystal may have been among them.", "The real crystal has O and N mixed. This is an ordered model of it."]}, "notes": ["The DFT code calculated the crystal as relaxed in r²SCAN, with no atom moved, in HISS, which has exact exchange only at middle range, on PBE: at most 36%, where two electrons are 0.8 Å apart, and none where they meet or are far apart."], "structure": {"cell": {"a": 7.788, "b": 5.559, "c": 5.667}, "sites": [["Ca", "2a", 0, 0.2352, 0], ["Ca", "2b", 0.5, 0.2565, 0.0825], ["Ta", "4c", 0.2543, 0.2645, 0.5469], ["O", "2a", 0, 0.329, 0.5475], ["O", "2b", 0.5, 0.1531, 0.5026], ["O", "4c", 0.2034, 0.0378, 0.2348], ["N", "4c", 0.2953, 0.4643, 0.8154]], "relaxed_in": "r²SCAN", "starting_structure": "a calculated one from the Materials Project"}, "values": {"band_gap_by_HISS_in_eV": 3.19, "excess_of_the_least_direct_gap_over_the_band_gap_by_HISS_in_eV": 0.06}, "notes_on_the_results": {"notes": ["Band gap (HISS): 3.19 eV, indirect, from the zone-boundary point k = (0.5, 0, 0) to Γ. The least direct gap is 3.25 eV, at Γ. r²SCAN's own gap is 2.01 eV, and its least direct gap is 2.06 eV. Here k is in the reciprocal axes of the conventional cell."]}, "run_times": {"this_calculation": ["HISS single point with band energies (20 atoms, 32 k-points, bands at 1 k-point): 98 s on 16 vCPUs (AMD EPYC)."]}}